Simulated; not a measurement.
{"formula": "SrNiO3", "space_group": "P6_3mc", "property": "second-order optical susceptibility", "method": {"name": "r²SCAN perturbation theory to third order, for the electrons at low frequency with the ions held, on the structure from r²SCAN+U (U = 2.4 eV on Ni)", "program": "The DFT code, with our own scripts for the figures over directions", "known_error": "In our tests on 17 crystals with gaps over 1.5 eV in r²SCAN, a main entry was typically 15% from the one measured with infrared light and at worst 3 times it, in NaNO₂, and small entries were far rougher."}, "notes": ["The response has local fields but no excitons, and keeps r²SCAN's own gap, which is about 1.8 eV on its k-mesh, though a mesh can miss the band edges.", "d is half of χ⁽²⁾, in Voigt's notation with x along a and z along c. Symmetry, and Kleinman's at low frequency, gives the entries that aren't listed, and all change sign in the inverted crystal.", "A powder's d is Kurtz and Perry's root mean square over orientations, which ignores phase matching. The largest d is a size, without its sign.", "The remaining notes are on the crystal's structure and ground state.", "In a compound of low-spin Fe, Co or Ni without moments, the gap in r²SCAN+U can be too wide as well as too narrow."], "caution": "The crystal's structure or ground state is in some doubt; see the notes after the results.", "values": {"powder_d_pm_per_V": 1.82, "largest_d_with_pump_and_harmonic_polarised_alike_pm_per_V": 2.17, "light_polarised_for_that_d": "at θ = 48° from z, at any φ", "d_pm_per_V": {"d31": -1.62, "d33": -1.25}, "refractive_indices_for_light_polarised": {"across c": 2.122, "along c": 2.829}, "miller_ratio_pm_per_V": 0.018}, "structure": {"cell": {"a": 5.386, "c": 4.765}, "sites": [["Sr", "2b", "1/3", "2/3", 0], ["Ni", "2a", 0, 0, 0.1888], ["O", "6c", 0.1532, 0.8468, 0.4371]], "relaxed_in": "r²SCAN+U (U = 2.4 eV on Ni)", "starting_structure": "a calculated one from the Alexandria database"}, "ground_state": {"method": "r²SCAN+U", "program": "dft", "energy_above_hull_meV_per_atom": 16, "magnetic_order": "none"}, "notes_on_the_results": {"notes": ["Miller's ratio is the powder's d over the cube of the mean linear susceptibility. The run bounds its own numerical error at 0.03 pm/V in an entry of d.", "The third order and the refractive indices are calculated without the U, so their gap is usually narrower than the ground state's, and the electrons' response may be too large. With the U the electrons' mean linear susceptibility is 4.57, against 4.67 without it, which by Miller's rule would multiply χ⁽²⁾ by about 0.94. The tests that give the known error had no crystal that needs a U.", "The remaining notes are on the crystal's structure and ground state.", "The crystal lies 16 meV per atom above another structure of this formula, one from our own calculations in space group Pnma."]}, "run_times": {"this_property": ["r²SCAN DFPT Raman tensors and χ⁽²⁾ with their ground state (10 atoms, 5×5×5 k-mesh, further k-points of its own for the field's response): 32 s on 16 vCPUs (AMD EPYC)."]}}